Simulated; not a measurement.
{"formula": "Zr4SnSe8", "space_group": "R-3m", "property": "band gap", "method": {"name": "HSE06, without phonons or spin–orbit coupling, but for the values that name the coupling", "program": "dft", "known_error": "In our tests HSE06 closed several narrow gaps, of up to 0.3 eV, and an optical one of 0.75 eV. A zero can also be false where the real crystal has a lower symmetry."}, "notes": ["The calculation keeps the crystal's symmetry, so it could miss a gap that needs orbitals or charges to order, or atoms to pair."], "structure": {"cell": {"a": 7.516, "c": 21.001}, "sites": [["Zr", "3a", 0, 0, 0], ["Zr", "9e", 0.5, 0, 0], ["Sn", "3b", 0, 0, 0.5], ["Se", "6c", 0, 0, 0.2577], ["Se", "18h", 0.1649, 0.8351, 0.078]], "relaxed_in": "r²SCAN+rVV10", "starting_structure": "a calculated one from the Alexandria database"}, "values": {"band_gap_eV": 0.0, "band_gap_with_spin_orbit_eV": 0.0}, "ground_state": {"method": "r²SCAN+rVV10", "program": "dft", "energy_above_hull_meV_per_atom": 72, "band_gap_eV": 0.0, "band_gap_with_spin_orbit_eV": 0.0, "magnetic_order": "none"}, "notes_on_the_results": {"notes": ["When HSE06 is made self-consistent with spin–orbit coupling, there is still no gap."]}, "run_times": {"this_property": ["HSE06 single point with band energies (13 atoms, 4×4×4 k-mesh, bands at 3 k-points): 85 s on 16 vCPUs (Intel Xeon).", "r²SCAN+SOC single point with band energies (13 atoms, 108 k-points, with a search for the band edges over many further k-points): 17 s on 16 vCPUs (AMD EPYC).", "HSE06+SOC single point with band energies (13 atoms, 4×4×4 k-mesh, bands at 2 k-points): 4.3 min on 32 vCPUs (AMD EPYC).", "r²SCAN single point (13 atoms, 3×3×3 k-mesh): 13 s on 4 vCPUs (Intel Xeon).", "r²SCAN single point (13 atoms, 320 k-points): 10 s on 16 vCPUs (AMD EPYC).", "r²SCAN single point with band energies (13 atoms, 162 k-points, bands at 90 k-points): 16 s on 16 vCPUs (AMD EPYC).", "Together these used 2.9 vCPU-hours."]}}